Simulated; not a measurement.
{"formula": "YBiGeO5", "space_group": "Pbca", "property": "Bader charges", "method": {"name": "r²SCAN, with Bader's analysis of the density", "program": "our DFT code", "known_error": "In our tests on over 100 crystals, our DFT code's and VASP's mean charges of an element differed by 0.01 e in the median, and by about 0.3 e at most, in perchlorates, where our DFT code's match a calculation with all the electrons."}, "notes": ["Sites are numbered by element in the order of the structure's list, and are given only where an element's atoms differ by 0.05 e or more.", "A Bader charge is not an oxidation state: in a salt it's usually smaller, and in an alloy it also counts how the atoms share the space.", "Our own script averages the atoms' charges, and gives any maximum of the density on a bond between two like atoms of a non-metal or metalloid to those atoms.", "The values leave out spin–orbit coupling.", "The remaining notes are on the crystal's structure and ground state.", "With spin–orbit coupling a gap in r²SCAN is usually too narrow, so it needn't be nearer the real one than the gap without."], "caution": "The crystal's structure or ground state is in some doubt; see the notes after the results.", "structure": {"cell": {"a": 5.351, "b": 15.274, "c": 11.066}, "sites": [["Y", "8c", 0.01, 0.0531, 0.141], ["Bi", "8c", 0.0441, 0.7375, 0.1475], ["Ge", "8c", 0.0076, 0.0967, 0.5962], ["O", "8c", 0.0621, 0.1984, 0.6693], ["O", "8c", 0.1415, 0.5216, 0.81], ["O", "8c", 0.1869, 0.6251, 0.0267], ["O", "8c", 0.1982, 0.5631, 0.542], ["O", "8c", 0.2489, 0.1519, 0.2644]], "relaxed_in": "r²SCAN", "starting_structure": "a calculated one from the Materials Project"}, "values": {"mean_charges_e": {"Y": 2.3, "Bi": 1.95, "Ge": 2.45, "O": -1.34}, "charges_of_unlike_sites_e": {"O1": -1.31, "O2": -1.36, "O3": -1.34, "O4": -1.38, "O5": -1.31}, "mean_basin_volumes_Å3": {"Y": 12.4, "Bi": 20.4, "Ge": 7.8, "O": 14.5}}, "ground_state": {"method": "r²SCAN", "program": "our DFT code", "energy_above_hull_meV_per_atom": 0, "magnetic_order": "none"}, "notes_on_the_results": {"notes": ["The remaining notes are on the crystal's structure and ground state.", "The ground state's band edges weren't searched for again with spin–orbit coupling, so its gap with that may be too wide.", "Without spin–orbit coupling, a wide gap in r²SCAN of an oxide of Bi is typically within about 10% of the measured edge of absorption."]}, "run_times": {"this_property": ["Our DFT code, r²SCAN single point with Bader charges (64 atoms, 48 k-points): 59 s on 16 vCPUs (Intel Xeon)."]}}